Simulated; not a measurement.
{"formula": "LaAg5F8", "space_group": "I-4m2", "property": "phonon spectrum", "method": {"name": "harmonic phonons by finite displacements in r²SCAN", "program": "Our DFT code for the forces and phonopy 4.13 for the interpolation, with our own scripts for the force constants and sums", "known_error": "In our tests of r²SCAN, 11 of 136 crystals with a measured structure had an imaginary mode, and in 7 crystals whose lowest mode was at 20i to 73i cm⁻¹, VASP's lay within 9 cm⁻¹ of it."}, "notes": ["The force constants are from frozen waves at 4 distinct wavevectors, on a superlattice that is at least 13 Å across.", "The LO–TO splitting is from Born charges and ε∞ found by perturbation theory in our DFT code with r²SCAN.", "The zone's boundary is listed only where a wave doubles the cell.", "The dispersion's lines are in the reciprocal axes of the conventional cell, and run from Γ up to the wave that doubles the primitive cell. A point with * is interpolated, which is least sure for the lowest branches, and can make a real mode imaginary. At ζ = 0 the longitudinal modes have their shift for that direction.", "A negative frequency is an imaginary one.", "Wavevectors q are in the reciprocal axes of the conventional cell.", "The remaining notes are on the crystal's structure and ground state.", "r²SCAN puts Cu's and Ag's filled d levels too high, so such a compound's gap is typically 1 to 2 eV too narrow, and can close."], "caution": "Some of these results are doubtful; see the notes after them.", "structure": {"cell": {"a": 7.572, "c": 7.46}, "sites": [["Ag", "2a", 0, 0, 0], ["Ag", "8i", 0.2474, 0, 0.3272], ["La", "2c", 0, 0.5, 0.25], ["F", "8i", 0.2014, 0, 0.6492], ["F", "8i", 0.3133, 0, 0.0197]], "relaxed_in": "r²SCAN", "starting_structure": "a calculated one from the Alexandria database"}, "values": {"has_imaginary_modes": true, "most_imaginary_frequency_cm-1": -10, "most_imaginary_at": "Γ", "highest_frequency_cm-1": 418, "optical_frequencies_at_gamma_cm-1": [-10, 25, 25, 46, 63, 69, 69, 72, 76, 86, 86, 88, 93, 110, 110, 123, 135, 135, 158, 164, 175, 175, 175, 176, 202, 202, 204, 214, 240, 240, 261, 274, 286, 286, 294, 294, 309, 316, 416], "frequencies_at_zone_boundary_cm-1": {"q = (0, 0, 1)": [11, 11, 31, 36, 37, 40, 43, 43, 52, 52, 72, 89, 89, 99, 100, 102, 108, 108, 115, 149, 149, 165, 176, 177, 177, 179, 188, 204, 209, 209, 238, 246, 246, 247, 281, 281, 293, 293, 313, 320, 344, 408], "q = (1/2, 1/2, 0)": [14, 14, 28, 38, 44, 48, 54, 61, 61, 63, 65, 83, 89, 94, 97, 99, 101, 102, 115, 118, 142, 145, 166, 168, 170, 171, 191, 207, 214, 223, 225, 235, 241, 277, 284, 288, 290, 296, 302, 318, 363, 409], "q = (1/2, 0, 1/2)": [16, 35, 36, 43, 44, 48, 56, 63, 65, 68, 72, 74, 75, 79, 90, 100, 107, 108, 115, 118, 132, 142, 144, 165, 175, 178, 184, 195, 206, 215, 240, 250, 263, 266, 283, 286, 291, 292, 309, 320, 362, 413]}, "dispersion_cm-1": {"(ζ, 0, 0)": {"ζ = 0": [-10, 0, 0, 0, 25, 25, 46, 63, 69, 69, 72, 76, 86, 88, 93, 100, 110, 111, 123, 135, 135, 158, 164, 175, 175, 176, 202, 202, 202, 203, 214, 240, 256, 261, 274, 286, 290, 294, 309, 316, 362, 416], "ζ = 1/2*": [12, 19, 22, 32, 37, 47, 50, 58, 62, 63, 76, 79, 84, 85, 88, 103, 107, 113, 117, 130, 143, 162, 163, 167, 173, 179, 194, 195, 210, 214, 227, 245, 248, 272, 277, 285, 292, 292, 305, 316, 360, 410], "ζ = 1": [11, 11, 31, 36, 37, 40, 43, 43, 52, 52, 72, 89, 89, 99, 100, 102, 108, 108, 115, 149, 149, 165, 176, 177, 177, 179, 188, 204, 209, 209, 238, 246, 246, 247, 281, 281, 293, 293, 313, 320, 344, 408]}, "(ζ, ζ, 0)": {"ζ = 0": [-10, 0, 0, 0, 25, 25, 46, 63, 69, 69, 72, 76, 86, 88, 93, 100, 110, 111, 123, 135, 135, 158, 164, 175, 175, 176, 202, 202, 202, 203, 214, 240, 256, 261, 274, 286, 290, 294, 309, 316, 362, 416], "ζ = 1/4*": [9, 18, 20, 29, 33, 47, 51, 57, 63, 66, 72, 73, 87, 95, 95, 103, 107, 109, 111, 127, 144, 147, 162, 166, 171, 178, 199, 202, 210, 217, 219, 232, 249, 274, 275, 289, 289, 297, 303, 317, 362, 413], "ζ = 1/2": [14, 14, 28, 38, 44, 48, 54, 61, 61, 63, 65, 83, 89, 94, 97, 99, 101, 102, 115, 118, 142, 145, 166, 168, 170, 171, 191, 207, 214, 223, 225, 235, 241, 277, 284, 288, 290, 296, 302, 318, 363, 409]}, "(0, 0, ζ)": {"ζ = 0": [-10, 0, 0, 0, 25, 25, 51, 63, 69, 69, 72, 76, 86, 86, 88, 93, 110, 110, 123, 135, 135, 159, 164, 175, 175, 175, 178, 202, 202, 214, 240, 240, 246, 261, 286, 286, 294, 294, 305, 309, 378, 416], "ζ = 1/2*": [17, 17, 21, 43, 55, 55, 55, 65, 65, 68, 73, 74, 74, 86, 86, 95, 95, 107, 114, 131, 141, 141, 142, 170, 170, 170, 205, 206, 211, 211, 236, 248, 248, 272, 285, 285, 292, 292, 295, 328, 359, 417], "ζ = 1": [11, 11, 31, 36, 37, 40, 43, 43, 52, 52, 72, 89, 89, 99, 100, 102, 108, 108, 115, 149, 149, 165, 176, 177, 177, 179, 188, 204, 209, 209, 238, 246, 246, 247, 281, 281, 293, 293, 313, 320, 344, 408]}}, "density_of_states": {"bin_width_cm-1": 25, "percent_of_modes": [4, 11, 12, 10, 10, 6, 7, 7, 6, 5, 4, 10, 4, 1, 2, 0, 2], "percent_imaginary": "<0.1"}, "mean_frequency_cm-1": null, "zero_point_energy_meV_per_atom": null, "vibrational_entropy_J_per_K_mol_atoms": null, "isochoric_heat_capacity_J_per_K_mol_atoms": null}, "ground_state": {"method": "r²SCAN", "program": "our DFT code", "energy_above_hull_meV_per_atom": 41, "magnetic_order": "none"}, "notes_on_the_results": {"notes": ["There are imaginary modes at 1 of the 4 wavevectors that were calculated. The lowest calculated mode is 10i cm⁻¹ at Γ. It has 86% of its kinetic energy on Ag and 14% on F, and moves the atoms mostly perpendicular to c. Ag moves furthest. So the crystal would probably distort at 0 K, unless zero-point motion prevents it. Heat can make such a structure stable, which harmonic phonons can't show.", "The optical frequencies at Γ are without the shift of the longitudinal modes, which takes none above the highest.", "The sums over the modes don't count as values, since they need every mode to be real. With every imaginary mode taken as a real one of the same size, the sums over the zone give a mean frequency of 160 cm⁻¹, a zero-point energy of 29.7 meV per atom, and at 298 K an entropy of 38.8 and a heat capacity of 23.3 J/(K·mol of atoms). The lowest gap in the spectrum runs from 378 to 408 cm⁻¹."]}, "run_times": {"this_property": ["Our DFT code, r²SCAN single point (14 atoms, 128 k-points): 30 s on 4 vCPUs (AMD EPYC).", "Our DFT code, r²SCAN single point, 61 runs: from 8 s (14 atoms, 128 k-points) to 36 s (28 atoms, 64 k-points) on 16 vCPUs, summing to 22 min.", "Our DFT code, r²SCAN DFPT permittivity and Born charges with their ground state (14 atoms, 5×5×5 k-mesh, further k-points of its own for the field's response): 58 s on 16 vCPUs (AMD EPYC).", "phonopy, phonon spectrum and thermal properties from given force constants (14 atoms): 3 s on 4 vCPUs (AMD EPYC).", "phonopy, phonon density of states from given force constants (14 atoms): 2 s on 4 vCPUs (AMD EPYC).", "phonopy, phonon dispersion from given force constants (14 atoms): 2 s on 4 vCPUs (AMD EPYC).", "Together these used 6.3 vCPU-hours."]}}